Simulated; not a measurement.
{"formula": "C9H5Cl3N2O", "space_group": "P2_1/c", "property": "relaxed structure and formation energy", "method": {"name": "r²SCAN+rVV10", "program": "dft", "known_error": "On molecular and organic crystals with hydrogen in our tests, none with a Hubbard U, it put 14 formation energies 0.1 eV per atom below their measured enthalpies, and made volumes 5% too small, on average. Its competing phases and elements may have used any of our builds. Put on one zero, their energies agreed within 0.13 meV per atom in nine of ten, but about one magnetic run in fifty ended in another state."}, "notes": ["A learned potential took the relaxation's first steps, and DFT finished it. No distortion of lower symmetry was looked for, except any that an order of spins or orbitals brings, so the crystal may be unstable against one.", "The hull is built from a list of measured and predicted phases of these elements, in the same method. Most of those were relaxed by a learned potential and then loosely by DFT, which in a few left the potential's cell as it was.", "The formation energy leaves out zero-point energy, which matters with so much hydrogen.", "The cohesive energy is relative to free atoms, and not to free molecules.", "An organic compound can lie far above the hull and still keep, since its bonds change only over high barriers.", "The groups are judged by their atoms' distances, and leave out bonds to metals.", "A label such as C1 counts that element's sites, in the structure's order.", "The formation energy is relative to graphite, H₂ molecules, O₂ molecules, N₂ molecules and Cl₂ molecules.", "Our list of phases has no other structure of this formula, so none was compared.", "In a crystal of molecules, the gap in r²SCAN+rVV10 was typically 35 to 45% narrower than by G₀W₀ in our tests."], "structure": {"cell": {"a": 7.565, "b": 14.705, "c": 9.738, "beta": 114.05}, "sites": [["C", "4e", 0.0237, 0.1243, 0.1581], ["C", "4e", 0.0426, 0.6403, 0.5049], ["C", "4e", 0.1374, 0.0763, 0.3796], ["C", "4e", 0.233, 0.0133, 0.5038], ["C", "4e", 0.2629, 0.0279, 0.6542], ["C", "4e", 0.3042, 0.5679, 0.97], ["C", "4e", 0.3614, 0.5353, 0.2653], ["C", "4e", 0.4036, 0.6311, 0.0791], ["C", "4e", 0.433, 0.6135, 0.2269], ["H", "4e", 0.0043, 0.7085, 0.5268], ["H", "4e", 0.0152, 0.0885, 0.945], ["H", "4e", 0.2825, 0.5798, 0.8546], ["H", "4e", 0.3825, 0.5227, 0.3803], ["H", "4e", 0.4585, 0.6929, 0.0504], ["O", "4e", 0.0059, 0.192, 0.2434], ["N", "4e", 0.0826, 0.1597, 0.3918], ["N", "4e", 0.1017, 0.0518, 0.2338], ["Cl", "4e", 0.1817, 0.1242, 0.7116], ["Cl", "4e", 0.3024, 0.6317, 0.595], ["Cl", "4e", 0.4331, 0.1889, 0.1331]], "relaxed_in": "r²SCAN+rVV10", "before_relaxation": {"source": "a measured one from the Crystallography Open Database", "space_group": "P2_1/c", "cell": {"a": 7.901, "b": 14.987, "c": 9.832, "beta": 114.42}, "sites": [["C", "4e", 0.0253, 0.1252, 0.1587], ["C", "4e", 0.0428, 0.6409, 0.5042], ["C", "4e", 0.1395, 0.0782, 0.379], ["C", "4e", 0.2335, 0.0152, 0.5021], ["C", "4e", 0.2656, 0.0291, 0.6515], ["C", "4e", 0.301, 0.5641, 0.9681], ["C", "4e", 0.3604, 0.5327, 0.2606], ["C", "4e", 0.3967, 0.6259, 0.0755], ["C", "4e", 0.4276, 0.6092, 0.2221], ["H", "4e", 0.0045, 0.6996, 0.5219], ["H", "4e", 0.0106, 0.097, 0.9525], ["H", "4e", 0.2803, 0.5753, 0.8694], ["H", "4e", 0.3789, 0.5229, 0.3592], ["H", "4e", 0.4399, 0.6782, 0.0499], ["O", "4e", 0.0136, 0.1914, 0.2444], ["N", "4e", 0.0915, 0.1591, 0.3926], ["N", "4e", 0.0991, 0.054, 0.2326], ["Cl", "4e", 0.1868, 0.1235, 0.7089], ["Cl", "4e", 0.2886, 0.6331, 0.5894], ["Cl", "4e", 0.4438, 0.1844, 0.1394]]}}, "values": {"formation_energy_eV_per_atom": -0.075, "energy_above_hull_meV_per_atom": 330, "cohesive_energy_eV_per_atom": 4.95, "band_gap_eV": 3.51, "gap_is_direct": false, "least_direct_gap_eV": 3.53, "density_g_per_cm3": 1.77, "volume_Å3_per_atom": 12.37, "magnetic_order": "none", "covalent_groups_of_non_metals_per_formula_unit": {"C9H5Cl3N2O": 1}, "dimensions_of_bonding": 0, "is_polar": false, "nearest_neighbours_Å": {"C–H": 1.08, "C–N": 1.29, "C–O": 1.34, "C–C": 1.38, "C–Cl": 1.73}, "neighbours": {"C1": "1 N at 1.29 Å, 1 O at 1.34 Å and 1 C at 1.48 Å", "C2": "2 H at 1.09 Å (112° apart), 1 C at 1.48 Å and 1 Cl at 1.80 Å (C–C–Cl 110°)", "C3": "2 N at 1.32 and 1.38 Å and 1 C at 1.46 Å", "C4": "3 C (2 at 1.40 and 1 at 1.46 Å)", "C5 and C9": "2 C at 1.39 to 1.40 Å (121° apart) and 1 Cl at 1.73 Å", "C6, C7 and C8": "1 H at 1.08 Å and 2 C at 1.38 to 1.40 Å (C–C–C 119 to 122°)", "H1, H2, H3, H4 and H5": "1 C at 1.08 to 1.09 Å", "O": "1 C at 1.34 Å and 1 N at 1.40 Å (C–O–N 107°)", "N1": "1 C at 1.32 Å and 1 O at 1.40 Å (C–N–O 104°)", "N2": "2 C at 1.29 and 1.38 Å (103° apart)", "Cl1, Cl2 and Cl3": "1 C at 1.73 to 1.80 Å"}, "lowest_mixture_of_other_formulas": [{"formula": "C", "share_of_atoms": 0.396}, {"formula": "NH4Cl", "space_group": "P-43m", "share_of_atoms": 0.375, "formation_energy_eV_per_atom": -0.706, "structure_is_from": "the Materials Project"}, {"formula": "C2Cl6", "space_group": "Pnma", "share_of_atoms": 0.117, "formation_energy_eV_per_atom": -0.301, "structure_is_from": "the Materials Project"}, {"formula": "CO2", "space_group": "Pa-3", "share_of_atoms": 0.075, "formation_energy_eV_per_atom": -1.384, "structure_is_from": "the Materials Project"}, {"formula": "N2", "space_group": "P4_2/mnm", "share_of_atoms": 0.037, "formation_energy_eV_per_atom": -0.047, "structure_is_from": "the Materials Project"}], "energy_above_that_mixture_meV_per_atom": 330}, "measured": ["Measured at an unlisted temperature: a = 7.901 Å, b = 14.987 Å, c = 9.832 Å and β = 114.42° (Wang et al., Acta Crystallographica E, 2006; COD 2210749). The relaxed volume is 6.7% smaller. In the measured cell, the relaxed fractional coordinates put every atom but H within 0.11 Å of its measured place, and every H within 0.27 Å. A measured place of H is often rough, above all where it was found with X-rays, which hardly see H and put it too near the atom that it is bonded to."], "notes_on_the_results": {"notes": ["Its volume ends 7% smaller than in the measured structure from which it began. The calculation leaves out thermal and zero-point expansion.", "The strongest bonds, judged by their lengths, form separate C₉H₅ON₂Cl₃ groups, and the shortest contact between those is H–N at 2.29 Å. Between atoms other than H it is O–Cl at 3.08 Å.", "No moments survive from a start with parallel spins.", "The band gap is indirect, from Γ to the zone-boundary point k = (0, 0, 0.5). The least direct gap lies at a point near k = (0.01, 0, −0.32). Here k is in the reciprocal axes of the conventional cell."]}, "run_times": {"relaxation_and_ground_state": ["The learned potential PET-MAD, first guess at the structure, which DFT may not use (80 atoms): 33 s on 4 vCPUs (AMD EPYC).", "r²SCAN+rVV10 single point (80 atoms, 12 k-points, spin-polarised): 31 s on 16 vCPUs (Intel Xeon).", "r²SCAN+rVV10 relaxation, 3 runs (80 atoms): from 10 s (12 k-points, 2 steps) to 58 s (40 k-points, 2 steps) on 16 vCPUs, summing to 2.1 min.", "r²SCAN+rVV10 single point with band energies, 3 runs (80 atoms, 12 k-points): from 19 s (bands at 10 k-points) to 62 s (bands at 48 k-points) on 16 vCPUs (Intel Xeon), summing to 1.8 min.", "Together these used 72 vCPU-minutes."]}}